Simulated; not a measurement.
{"formula": "LiAcPt2Sn2", "space_group": "P-3m1", "property": "band gap", "method": {"name": "HSE06, without phonons or spin–orbit coupling", "program": "dft", "known_error": "In our tests HSE06 closed several narrow gaps, of up to 0.3 eV, and an optical one of 0.75 eV. A zero can also be false where the real crystal has a lower symmetry."}, "structure": {"cell": {"a": 4.597, "c": 7.374}, "sites": [["Li", "1a", 0, 0, 0], ["Ac", "1b", 0, 0, 0.5], ["Pt", "2d", "1/3", "2/3", 0.2077], ["Sn", "2d", "1/3", "2/3", 0.8293]], "relaxed_in": "r²SCAN", "starting_structure": "a calculated one from the Alexandria database"}, "values": {"band_gap_eV": 0.0, "band_gap_with_spin_orbit_eV": null}, "ground_state": {"method": "r²SCAN", "program": "dft", "energy_above_hull_meV_per_atom": 0, "band_gap_eV": 0.0, "band_gap_with_spin_orbit_eV": 0.0, "magnetic_order": "none"}, "notes_on_the_results": {"notes": ["HSE06 with spin–orbit coupling wasn't run, since so plain a metal would have no gap with it either."]}, "run_times": {"this_property": ["HSE06 single point with band energies (6 atoms, 144 k-points, bands at 5 k-points): 50 s on 16 vCPUs (Intel Xeon)."]}}